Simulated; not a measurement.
{"formula": "Ca2Fe2O5", "space_group": "Pnma", "property": "the elastic constants, and the bulk, shear and Young's moduli", "method": {"name": "small strains, starting from the crystal as relaxed in LAK", "program": "VASP 6.6.1", "run_in": "LAK", "as_run": ["VASP strained the relaxed crystal, in LAK."], "in_general": "The cell is strained slightly along each independent direction, its atoms are relaxed, and the elastic constants are read from the stresses, in the ground state's own method and magnetic order. The moduli are Hill's means for a dense polycrystal at 0 K. They say how a perfect crystal gives at first, and nothing of when it yields or breaks. Our DFT code, VASP or ABINIT gives the forces and stresses, and our own scripts fit the constants to them. Outside our DFT code they also relax the atoms, and they correct VASP's stress for its cutoff."}, "notes": ["VASP strained the relaxed crystal, in LAK."], "values": {"bulk_modulus_in_GPa": 135, "shear_modulus_in_GPa": 59, "Young's_modulus_in_GPa": 155}, "structure": {"cell": {"a": 5.475, "b": 14.786, "c": 5.614}, "sites": [["Ca", "8d", 0.0302, 0.1089, 0.4785], ["Fe", "4a", 0, 0, 0], ["Fe", "4c", 0.0545, 0.25, 0.9364], ["O", "4c", 0.3997, 0.25, 0.8714], ["O", "8d", 0.03, 0.6409, 0.923], ["O", "8d", 0.2262, 0.5181, 0.2737]], "relaxed_in": "LAK", "starting_structure": "a measured one from the Crystallography Open Database"}, "notes_on_the_results": {"notes": ["Elastic constants in GPa (atoms relaxed under strains of about 1%, x along a and y in the plane of a and b): C₁₁ = 208, C₁₂ = 92.0, C₁₃ = 93.8, C₂₂ = 198, C₂₃ = 105, C₃₃ = 226, C₄₄ = 69.7, C₅₅ = 49.8, C₆₆ = 65.4.", "A polycrystal, by Hill's mean: bulk modulus 135 GPa, shear modulus 59.1 GPa, Young's modulus 155 GPa, Poisson's ratio 0.31."]}, "run_times": {"this_calculation": ["The learned potential PET-OMat, finite-difference Hessian to precondition DFT's relaxation, 7 runs (36 atoms): 13 to 17 s each on 4 vCPUs (AMD EPYC), summing to 1.8 min.", "VASP, LAK relaxation in a fixed cell for the elastic constants, 7 runs (36 atoms, 50 k-points, spin-polarised): from 46 min (5 steps) to 1.9 h (11 steps) on 32 vCPUs, summing to 10 h.", "Together these used 321 vCPU-hours."]}}